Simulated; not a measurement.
{"formula": "KSb", "space_group": "P2_1/c", "property": "Mössbauer parameters", "of": {"nucleus": "121Sb"}, "method": {"name": "r²SCAN+rVV10", "program": "dft", "known_error": "In our tests its isomer shifts missed 16 measured ones by 0.5 mm/s on average, and its quadrupole couplings missed 83 measured ones of various elements, three of them Sb's, by 10% in the median."}, "notes": ["The parameters are for atoms at rest. Velocities are for the γ ray of 37.13 keV. The coupling is eQVzz, for the ground level's tabulated quadrupole moment Q of −543 mb (Stone, IAEA, INDC(NDS)-0833, 2021). A site's number counts its element's sites in the structure's order.", "The isomer shift is against InSb, from the density at the nucleus by a straight line that is fitted to the measured shifts of 16 sites. In our tests that line put InSb itself at +0.47 mm/s, and not at zero. How well it ranks similar crystals hasn't been tested.", "Spin–orbit coupling is left out, which can move the gradients at and beside Sb. In our tests it moved some heavy elements' by next to nothing, and Bi's in Bi₂Se₃ by over half.", "The remaining notes are on the crystal's structure and ground state.", "Without spin–orbit coupling, a narrow gap in r²SCAN+rVV10 of a compound of Sb, Te, Hg or Tl can be too wide as well as too narrow."], "caution": "The crystal's structure or ground state is in some doubt; see the notes after the results.", "values": {"sites": {"Sb1": {"isomer_shift_mm_per_s": -0.43, "quadrupole_coupling_mm_per_s": 18.54, "Vzz_1e21_V_per_m2": -42.3, "asymmetry": 0.48, "Vzz_axis": "at 86° to its shortest bond (to Sb)"}, "Sb2": {"isomer_shift_mm_per_s": -0.34, "quadrupole_coupling_mm_per_s": 18.9, "Vzz_1e21_V_per_m2": -43.1, "asymmetry": 0.52, "Vzz_axis": "at 87° to its shortest bond (to Sb)"}}, "mean_isomer_shift_mm_per_s": -0.38}, "structure": {"cell": {"a": 7.149, "b": 6.932, "c": 13.352, "beta": 115.02}, "sites": [["K", "4e", 0.2205, 0.0992, 0.3313], ["K", "4e", 0.2403, 0.6675, 0.5325], ["Sb", "4e", 0.3175, 0.1677, 0.6217], ["Sb", "4e", 0.3207, 0.5995, 0.2869]], "relaxed_in": "r²SCAN+rVV10", "starting_structure": "a measured one from the Crystallography Open Database"}, "ground_state": {"method": "r²SCAN+rVV10", "program": "dft", "energy_above_hull_meV_per_atom": 0, "magnetic_order": "none"}, "notes_on_the_results": {"notes": ["By Löwdin's projections, Sb1's valence shell holds 1.73 s and 3.86 p electrons, of which the p orbital along the axis of Vzz holds 1.69 electrons, and the two across it 1.08 each on average; Sb2's valence shell holds 1.72 s and 3.89 p electrons, of which the p orbital along the axis of Vzz holds 1.71 electrons, and the two across it 1.09 each on average. These counts move charge from anions to cations, so they compare only between sites with like neighbours, and to about 0.03 electron. In our tests such counts followed large changes of a gradient, but not always those of about 10%. In a few test crystals an s electron was worth about −19 mm/s of shift, and a p electron +1.", "The remaining notes are on the crystal's structure and ground state.", "Learned potentials relaxed some other structures of this formula and put them higher, and DFT didn't calculate them, so one may still be lower."]}, "run_times": {"this_property": ["r²SCAN+rVV10 single point with electric field gradients (16 atoms, 72 k-points): 13 s on 16 vCPUs (AMD EPYC).", "r²SCAN+rVV10 single point (16 atoms, 72 k-points): 19 s on 16 vCPUs (AMD EPYC).", "Together these used 8.5 vCPU-minutes."]}}